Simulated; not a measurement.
{"formula": "Ba7Fe(BO3)6", "space_group": "R-3", "property": "Bader charges", "method": {"name": "r²SCAN+U (U = 2.5 eV on Fe), with Bader's analysis of the density", "program": "our DFT code", "known_error": "In our tests on over 100 crystals, our DFT code's and VASP's mean charges of an element differed by 0.01 e in the median, and by about 0.3 e at most, in perchlorates, where our DFT code's match a calculation with all the electrons."}, "notes": ["Sites are numbered by element in the order of the structure's list, and are given only where an element's atoms differ by 0.05 e or more.", "A Bader charge is not an oxidation state: in a salt it's usually smaller, and in an alloy it also counts how the atoms share the space.", "Our own script averages the atoms' charges, and gives any maximum of the density on a bond between two like atoms of a non-metal or metalloid to those atoms.", "Electrons between the atoms, as in an electride, count as an atom's unless the density has a maximum there.", "The remaining notes are on the crystal's structure and ground state.", "r²SCAN+U can choose the wrong magnetic order, or give one to a crystal that really has none."], "caution": "The crystal's structure or ground state is in some doubt; see the notes after the results.", "values": {"mean_charges_e": {"Ba": 1.63, "Fe": 2.0, "B": 2.39, "O": -1.54}, "charges_of_unlike_sites_e": {"O1": -1.55, "O2": -1.51, "O3": -1.56}, "mean_basin_volumes_Å3": {"Ba": 24.0, "Fe": 7.8, "B": 1.7, "O": 15.9}}, "structure": {"cell": {"a": 13.056, "c": 9.61}, "sites": [["Ba", "3a", 0, 0, 0], ["Ba", "18f", 0.0425, 0.471, 0.3013], ["Fe", "3b", 0, 0, 0.5], ["B", "18f", 0.059, 0.1914, 0.2531], ["O", "18f", 0.0072, 0.254, 0.2057], ["O", "18f", 0.0367, 0.1479, 0.3893], ["O", "18f", 0.0395, 0.8645, 0.1712]], "relaxed_in": "r²SCAN+U (U = 2.5 eV on Fe)", "starting_structure": "a guess, made by putting other elements into another crystal's structure, and relaxing or resizing it with learned potentials"}, "ground_state": {"method": "r²SCAN+U", "program": "our DFT code", "energy_above_hull_meV_per_atom": 5, "magnetic_order": "ferromagnetic", "kind_of_order_is_decided_in_this_method": false}, "notes_on_the_results": {"notes": ["The remaining notes are on the crystal's structure and ground state.", "The magnetic order is undecided, since the lowest states are too close to rank with confidence.", "The Fe ions lie on a symmetry axis and, by a rough count from the net moment, may have their d level partly filled. Uniform strains that split it led to no clearly lower state, but no run started from a Jahn–Teller distortion that alternates from ion to ion. So r²SCAN+U could have missed a gap that needs such a distortion, or an order of the orbitals or charges.", "The ground state's Fermi level lies less than 0.1 eV below a gap of about 2.4 eV, with 1 hole between them for every 32 atoms. A functional without exact exchange, or a high symmetry, can spread out a carrier that the real crystal traps.", "The crystal comes out as a metal with its U, which suits insulators: a U favours moments, and an order of charges or orbitals that would open a gap can be missed."]}, "run_times": {"this_property": ["Our DFT code, r²SCAN+U single point with Bader charges (32 atoms, 6×6×6 k-mesh, spin-polarised): 86 s on 16 vCPUs (AMD EPYC)."]}}